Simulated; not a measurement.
{"film": "amorphous In–Ga–Zn oxide (In:Ga:Zn = 1:4:1)", "defect": "one H in an oxygen vacancy", "method": "Plane-wave PAW DFT in VASP 6.6.1, with the potentials In_d, Ga_d_GW, Zn, O and H, at 450 eV, in a periodic amorphous cell of about 72 metal atoms, made self-consistent at the one k-point (¼, ¼, ¼). Each run begins with a rough one in PBEsol, which in a charged cell gives a BRMIX warning, as it starts from neutral atoms. Every run is a single point at a structure that r²SCAN relaxed in our DFT code, in a cell that a learned potential had quenched. A defect's structure is a minimum from a search about one site. It needn't be the lowest there, nor its charge the stable one. The cell has one defect for about 100 O, and a uniform background cancels any charge. Its O are matched to the perfect film's by the least movement, which also names any vacant site, and a distance from the defect is from the nearest of that site and its H. r²SCAN and LAK are meta-GGAs, and HSE06 is a screened hybrid. A quadrupole coupling, as NMR sees it, is C_Q = eQV_zz/h, where V_zz is the largest principal value in size of the electric field gradient at the nucleus, with the atoms at rest and no spin. η is that tensor's asymmetry, from 0 to 1, and near 1 the sign of C_Q means little. Q is 2.85783 for ²H, −25.58 for ¹⁷O, 772 for ¹¹⁵In, 107 for ⁷¹Ga and 122 for ⁶⁷Zn, in mb (Pyykkö, Mol. Phys. 116, 1328, 2018), the last good to 8%. The cores are frozen, so their polarisation is left out. The atoms described are any H, any hydroxyl's O, the nearest metal to any H on metal and, where electrons are trapped, the nearby metal or pair of metals whose spheres gain most s electrons in r²SCAN. Beside an H, those must also match the metals that hold the electrons in our DFT code. If that leaves no O or no metal, the most changed one is added, which is that within 4 Å whose 1s level the defect moves most, up or down. In, Ga and Zn count as bonded to O within 2.65, 2.35 and 2.5 Å, and to H within 2.45, 2.2 and 2.25, and H to O within 1.3.", "film's_making": "The film is modelled by 8 cubic, periodic and stoichiometric cells of 174 atoms, with no surface and no hydrogen of their own. A learned potential cooled each from a melt, at 10 K/ps from 1,900 to 700 K, at no pressure. r²SCAN relaxed the cells to zero pressure, though a cube keeps a shear stress of about 1 GPa, and aged them: it put a vacancy (neutral, and +2) or a proton at each O, or a hydride beside each metal atom, relaxed, undid that and relaxed again, and kept any form that was over 0.04 eV lower with no O–O or metal–metal bond. A wider search can still find lower ones. A sputtered or ALD film isn't made so, and its structure may differ.", "known_errors": "Against PySCF's r²SCAN with all electrons in 11 small molecules, the gradients at In, Ga and Zn were on average 10 to 12% too small with the usual potentials, and 2 to 4% with semicore ones, which free the next s and p shells. With either they were about 4% too small at O, and 3% too large at H. In four cells of amorphous InGaZnO₄, semicore potentials raised In's by 10%, Ga's by 9% and Zn's by 4%. No value here is corrected for that. In five defects' cells with the usual potentials, a cutoff of 600 eV or four k-points moved an element's in r²SCAN by under 1% on average. No larger cell was tried, and no second code has repeated a film.", "lab_check": "Against seven measured couplings of Zn, Ga and O in crystalline oxides and hydroxides, r²SCAN's median miss was 20%, which misses our bar of 15%, LAK's 20% and HSE06's 18%. r²SCAN's were 20 to 26% too small at three Ga, 43% at the one Zn, and up to 17% too large at three O. With semicore potentials, which we tried afterwards, its median miss was 18%. We found none at In or H, or in a film.", "series": "Quadrupole couplings: single H atoms in oxygen vacancies in amorphous In–Ga–Zn oxide (In:Ga:Zn = 1:4:1)", "cell": {"name": "cell 7, site 170", "atoms_with_no_defect": "In12 Ga48 Zn12 O102", "side_Å": 12.89, "film's_density_g/cm³": 5.53}, "charge": "+1", "hydrogen_is": "H on metal", "metals_about_the_vacant_site_in_the_perfect_film": "Ga2Zn", "atoms_within_4_Å_of_the_defect_or_described_below,_by_their_numbers_in_this_cell,_xyz_in_Å": "the vacant site: -0.15 -0.36 -0.02; H 173: 0.00 0.00 0.00; Ga 27: 1.46 0.12 -0.88; Ga 22: -1.48 0.95 0.37; Zn 67: -0.39 -2.42 0.90; O 158: 1.01 -1.48 1.94; O 155: -1.58 2.03 -1.09; O 148: 0.92 0.56 -2.59; O 149: -1.77 -2.59 -0.53; O 87: 2.35 1.70 -0.62; O 79: -3.07 0.19 -0.12; O 116: -1.53 1.53 2.05; O 115: 2.75 -1.20 -0.63; O 130: 0.28 -2.34 -2.75; Zn 68: -1.04 1.41 -2.97; O 103: 0.86 -3.68 0.02; Zn 66: -3.58 -1.59 -0.25; In 7: 2.60 -2.55 1.06; O 74: 0.03 3.68 0.29; Zn 60: -0.24 3.05 2.10; Ga 49: -1.37 -3.02 -2.36; O 169: 1.04 2.09 3.10; O 160: -1.23 -0.86 3.70; Ga 45: 0.61 -1.21 3.73; O 108: -1.47 -3.36 2.16", "nuclei": [{"nucleus": "²H of atom 173", "is": "an H on metal", "neighbours_(and_how_many_O_each_metal_has)": "Ga at 1.71 Å (3 O), Ga at 1.80 Å (3 O); nearest O at 2.64 and 2.80 Å", "C_Q_MHz": {"r²SCAN": 0.071, "LAK": 0.074, "HSE06": 0.075}, "η": {"r²SCAN": 0.24, "LAK": 0.25, "HSE06": 0.24}}, {"nucleus": "¹⁷O of atom 158", "is": "the most changed O within 4 Å", "neighbours_(and_how_many_O_each_metal_has)": "Ga at 1.85 Å (4 O), Zn at 1.98 Å (4 O), In at 2.11 Å (6 O)", "from_the_defect_Å": 2.54, "in_the_perfect_film": "Ga at 1.80 Å (4 O), In at 2.07 Å (6 O), Zn at 2.09 Å (5 O)", "moved_from_there_Å": 0.26, "in_the_perfect_film_in_r²SCAN": {"C_Q_MHz": -5.66, "η": 0.69}, "C_Q_MHz": {"r²SCAN": 4.77, "LAK": 4.47, "HSE06": 4.91}, "η": {"r²SCAN": 0.84, "LAK": 0.84, "HSE06": 0.85}}, {"nucleus": "⁷¹Ga of atom 27", "is": "the nearest metal to an H on metal", "neighbours": "O at 1.83, 1.85 and 1.86 Å; H at 1.71 Å; nearest metal In at 3.04 Å", "from_the_defect_Å": 1.71, "in_the_perfect_film": "O at 1.82, 1.85, 1.88 and 1.88 Å; nearest metal In at 3.06 Å", "moved_from_there_Å": 0.09, "in_the_perfect_film_in_r²SCAN": {"C_Q_MHz": 14.5, "η": 0.93}, "C_Q_MHz": {"r²SCAN": 12.7, "LAK": 12.5, "HSE06": 13.6}, "η": {"r²SCAN": 0.72, "LAK": 0.74, "HSE06": 0.72}}], "other_atoms_within_4_Å": {"columns": "the atom (and its neighbours), its distance from the defect in Å, C_Q in MHz in the perfect film in r²SCAN, the same here in r²SCAN, LAK and HSE06, and η here in r²SCAN", "rows": ["Ga 22 (3 O and 1 H, was 4 O) 1.80 16.1 -27.3 -27.4 -29.0 0.84", "Zn 67 (4 O, was 5 O) 2.26 14.9 23.5 23.8 23.7 0.20", "O 155 (Ga3Zn) 2.80 -2.39 -2.96 -2.77 -3.11 0.49", "O 148 (In2GaZn) 2.81 2.43 2.64 2.48 2.82 0.51", "O 149 (Ga2Zn2) 2.81 3.08 2.73 2.74 2.79 0.65", "O 87 (InGa2) 2.96 5.35 5.35 5.02 5.57 0.31", "O 79 (Ga2Zn) 2.98 4.25 4.73 4.32 4.97 0.30", "O 116 (Ga2Zn) 2.98 6.29 6.17 5.76 6.39 0.72", "O 115 (In2Ga2) 3.06 4.57 4.93 4.69 5.09 0.84", "O 130 (In2Ga) 3.40 5.50 5.21 4.75 5.50 0.48", "Zn 68 (5 O) 3.44 21.9 24.1 24.7 24.2 0.39", "O 103 (In2GaZn) 3.46 3.19 3.08 2.96 3.22 0.71", "Zn 66 (4 O) 3.65 40.1 41.1 41.7 41.4 0.53", "In 7 (6 O) 3.68 108 -94 -94 -99 0.60", "O 74 (Ga2Zn) 3.70 5.64 5.61 5.18 5.83 0.38", "Zn 60 (4 O) 3.71 -16.5 -17.5 -17.6 -17.9 0.91", "Ga 49 (4 O) 3.74 22.1 22.0 21.9 22.8 0.08", "O 169 (InGaZn) 3.88 4.29 4.08 3.76 4.26 0.24", "O 160 (Ga2Zn) 3.91 5.77 5.79 5.39 5.99 0.42", "Ga 45 (4 O) 3.92 -29.8 -24.8 -24.9 -25.9 0.95", "O 108 (GaZn2) 3.94 3.55 3.06 2.86 3.21 0.78"]}, "run_times": ["r²SCAN ground state, with core levels and field gradients, in VASP, 2 runs (174 atoms): 709 to 881 s each on 16 vCPUs (AMD EPYC, Intel Xeon).", "LAK ground state, with core levels and field gradients, in VASP (174 atoms): 629 s on 16 vCPUs (Intel Xeon).", "HSE06 ground state, with core levels and field gradients, in VASP (174 atoms): 3,179 s on 16 vCPUs (Intel Xeon)."]}